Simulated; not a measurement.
{"title": "On CuCl₂(001), Zn(C₂H₅)₂ hands one C₂H₅ to one Cu atom, and leaves with one of the surface's halogen atoms", "sort": "barrier of a ligand exchange", "process": "A model of a step in thermal atomic layer etching. Materials and reagents are varied systematically, so this pair needn't be a known or workable etch.", "equation": "Cl* + Zn(C₂H₅)₂ → C₂H₅* + ZnCl(C₂H₅)", "notation": "A star marks what is bound to the surface. Each gas is the one written molecule, though some would condense or form dimers, as those of Al and Ga do strongly.", "surface": "CuCl₂(001). The reacting atom is one of the top Cu atoms, chosen for its low coordination. It starts with 4 Cl as neighbours, of which no Cl is terminal. Only paths that hand the ligand to that atom were searched.", "series": [{"series": "On chlorides, heavier halides and chlorinated surfaces, Zn(C₂H₅)₂ hands one C₂H₅ to a metal atom, and leaves with one of the surface's halogen atoms", "what_changes": "the surface", "here": "CuCl₂(001)"}], "method": {"slab": "The slab was cut from the crystal, at r²SCAN+rVV10's lattice, as a stoichiometric and nonpolar one whose ending the learned potential PET-MAD chose. Both its sides were relaxed in r²SCAN+rVV10 before its lowest atoms were held. Its ions start in high spin, all parallel. The searches for lower electronic states keep that order, and no Hubbard U is used. For this record DFT relaxed all but the 30 held atoms of the slab's 90 (Cu₃₀Cl₆₀), in a periodic cell of 13.04 by 13.04 Å at 101° (1.67 nm²) that is 25 Å high.", "dft": "Plane-wave PAW DFT, with a cutoff of 510 eV (around which the plane waves fade out), the Γ point alone, Gaussian smearing of 0.02 eV and a dipole correction. Each gas is one molecule in a box, at the same cutoff. Structures were converged on r²SCAN+rVV10's own forces, to 0.03 eV/Å unless a doubt says otherwise, by our optimiser, in which a learned potential only chooses the next point. Each energy is then a single point with a search for lower electronic states, magnetic ones included. The values in HSE06-D3(BJ), rev-vdW-DF2 and RPBE are such single points on r²SCAN+rVV10's structures, and not those methods' own minima or saddles. RPBE has no dispersion term, so can put a state that dispersion binds, as it does a large adsorbed molecule, far too high.", "search": "Paths were searched with the potential PET-MAD (PET-MAD-S 1.6, learned from r²SCAN without spin), with D3(BJ) added. From 32 choices of reacting atoms it relaxed 285 poses with the bonds half made, tried to climb from 43 of them to saddles, and drove the bonds from 52 other starts, and found 13 paths, repeats included. The choices were of these sorts: Zn goes to a bridging Cl of the same Cu atom; Zn goes to a bridging Cl that isn't bonded to that Cu atom. 5 of the lowest paths were then tried in DFT. The record gives one that runs downhill from the gas if there is one, and otherwise the lowest, preferring those without side reactions. Each saddle has a negative curvature in DFT, and was followed down on both sides. A lower path, or another reaction altogether, may exist. Any barrier between the gas and the path's start wasn't searched for in DFT. Where a path's products lie above its saddle, it was ranked mostly by their energy in the potential. The potential also searched for deeper bound states, from about 30 starts in which the ligand had already passed. In r²SCAN+rVV10, none had a rise to the products over 0.1 eV above the path's largest.", "zero_point_terms": "They are harmonic, from the vibrations of 19 atoms at and around the reacting bonds, with all the others held. None is given for a value whose free molecule isn't wholly among those atoms.", "warnings": "The optimiser's points go through the program's interface for dynamics, which can warn of a trajectory's energy whenever the search jumps to an unrelated structure. A real change of electronic state at a given structure shows against its single point, and is then listed as a doubt."}, "known_errors": ["This sort missed our check against the temperatures at which chlorosilanes begin to exchange Cl for F on fluoride powders, which tests only an order. Over 14 cases, the path's highest point over the free reagent in r²SCAN+rVV10 put 16 of 22 like pairs (73%) in the measured order, where the mark was 75% and chance gives 50%. No other reagent or sort of surface was tested. Si(CH₃)₄, which doesn't react, lay above SiCl₄ on 5 of the 5 fluorides that have both values, where the mark was 5 of 6. No single step's measured barrier was found.", "A search with twice the effort and another seed led DFT to a highest saddle or a product over 0.1 eV lower in 8 of 28 repeated cases (by up to 1.19 eV), and to another sort of outcome in 3. On bare oxides alone, it found a lower one in 4 of 7. A finer k-mesh changed 14 cases' energies by 0.003 eV on average (0.4% of their mean size), and by at most 0.01.", "Molecules and crystals passed our check of the changes between like cases, against measured or tabulated enthalpies, which include the vibrations that these energies lack. r²SCAN+rVV10's mean errors, with their shares of the enthalpies' mean size, were 0.17 eV (5%) for 19 sublimations of halides, 0.10 eV (9%) for 13 gaseous dimers and adducts, 0.31 eV (33%) for 9 gas reactions that each exchange two to four F for Cl (half of it from InF₃ alone) and 0.33 eV (35%) for 4 reactions that form gaseous acetylacetonates. In the first two groups its values mostly lie above the enthalpies. On r²SCAN+rVV10's structures the four shares were 4, 8, 50 and 52% in HSE06-D3(BJ); 11, 10, 39 and 46% in rev-vdW-DF2; 43, 42, 41 and 53% in RPBE; 4, 5, 35 and 24% in ωB97M-V.", "Energies are electronic ones, extrapolated to no smearing, with no zero-point, thermal or entropy terms and no spin–orbit coupling. They hold for this slab and coverage, and the slab's size wasn't varied for this case."], "doubts": ["Some of these results are doubtful; see the notes after them."], "reacting_bonds": {"site_and_mechanism": "Zn goes to a bridging Cl of the same Cu atom", "bonds_to_form": ["C92–Cu22", "Zn91–Cl73"], "bonds_to_break": ["Zn91–C92"], "bonds_free_to_break_or_stay": ["Cl73–Cu18", "Cl73–Cu22"]}, "outcome": "One saddle was found on the path. The step's largest rise is from the path's start to the products apart.", "values": [{"quantity": "barrier", "definition": "The energy of the saddle less that of the path's start.", "eV": {"r²SCAN+rVV10": 0.93, "HSE06-D3(BJ)": 0.43, "rev-vdW-DF2": 1.09, "RPBE": 0.83}, "agreement": "The slab's 3 methods with dispersion span 0.66 eV, or 71% of r²SCAN+rVV10's value.", "zero_point_term_to_add_eV": {"r²SCAN+rVV10": -0.03}}, {"quantity": "saddle's energy from the gas", "definition": "The energy of the saddle less that of the reactants apart. It's negative where the saddle lies below the gas's level.", "eV": {"r²SCAN+rVV10": 0.07, "HSE06-D3(BJ)": 0.4, "rev-vdW-DF2": -0.07, "RPBE": 0.91}, "agreement": "The slab's 3 methods with dispersion disagree on the sign, and span 0.47 eV. RPBE, without dispersion, has the same sign as r²SCAN+rVV10."}, {"quantity": "reverse barrier", "definition": "The energy of the saddle less that of the path's end.", "eV": {"r²SCAN+rVV10": 0.86, "HSE06-D3(BJ)": 0.61, "rev-vdW-DF2": 1.07, "RPBE": 0.99}, "agreement": "The slab's 3 methods with dispersion span 0.46 eV, or 53% of r²SCAN+rVV10's value.", "zero_point_term_to_add_eV": {"r²SCAN+rVV10": -0.06}}, {"quantity": "largest rise", "definition": "Each method's own largest rise from one state to a later one, between the reactants and the products, among the states that it calculated. In r²SCAN+rVV10 it's from the path's start to the products apart.", "eV": {"r²SCAN+rVV10": 1.37, "HSE06-D3(BJ)": 1.31, "rev-vdW-DF2": 1.09, "RPBE": 0.91}, "agreement": "The slab's 3 methods with dispersion span 0.28 eV, or 20% of r²SCAN+rVV10's value."}, {"quantity": "adsorption energy", "definition": "The energy of the path's start less that of the reactants apart. It's negative where the gas binds. That state is a chemically bound adduct, with Zn91–Cl47 formed. Only places near the reacting sites were searched.", "eV": {"r²SCAN+rVV10": -0.86, "HSE06-D3(BJ)": -0.03, "rev-vdW-DF2": -1.16, "RPBE": 0.07}, "agreement": "The slab's 3 methods with dispersion agree on the sign, and span 1.13 eV, or 131% of r²SCAN+rVV10's value. RPBE, without dispersion, has the opposite sign to r²SCAN+rVV10."}, {"quantity": "reaction energy", "definition": "The energy of the products apart less that of the reactants apart. It's negative where the step releases energy. The surface after was relaxed from this path's end, and may not be in its lowest form.", "eV": {"r²SCAN+rVV10": 0.52, "HSE06-D3(BJ)": 1.1, "rev-vdW-DF2": -0.14, "RPBE": -0.22}, "agreement": "The slab's 3 methods with dispersion disagree on the sign, and span 1.24 eV, at least twice the size of r²SCAN+rVV10's value. RPBE, without dispersion, has the opposite sign to r²SCAN+rVV10."}, {"quantity": "reaction energy before anything leaves", "definition": "The energy of the path's end less that of the reactants apart.", "eV": {"r²SCAN+rVV10": -0.79, "HSE06-D3(BJ)": -0.2, "rev-vdW-DF2": -1.14, "RPBE": -0.09}, "agreement": "The slab's 3 methods with dispersion agree on the sign, and span 0.94 eV, or 119% of r²SCAN+rVV10's value. RPBE, without dispersion, has the same sign as r²SCAN+rVV10."}, {"quantity": "desorption energy of what leaves", "definition": "The energy of the products apart less that of the path's end. It includes the surface's relaxation afterwards, and no barrier to it was searched for.", "eV": {"r²SCAN+rVV10": 1.31, "HSE06-D3(BJ)": 1.31, "rev-vdW-DF2": 1.0, "RPBE": -0.13}, "agreement": "The slab's 3 methods with dispersion agree on the sign, and span 0.31 eV, or 24% of r²SCAN+rVV10's value. RPBE, without dispersion, has the opposite sign to r²SCAN+rVV10."}, {"quantity": "reaction energy once the surface has settled", "definition": "The same equation's energy, with the surface after in the lowest form that a separate search found for the ligand on that atom. It was relaxed by DFT, at a cutoff of 570 eV throughout, and no path to it was calculated. This record's doubts don't cover that form. In that form, the Cu ion changes its valence. In that form, the gap has all but closed in r²SCAN+rVV10, and the methods can differ much over that.", "eV": {"r²SCAN+rVV10": -0.43, "rev-vdW-DF2": -0.89, "RPBE": -0.6, "HSE06-D3(BJ)": 0.09}, "agreement": "The slab's 3 methods with dispersion disagree on the sign, and span 0.98 eV, at least twice the size of r²SCAN+rVV10's value. RPBE, without dispersion, has the same sign as r²SCAN+rVV10."}], "rate_constants": {"about": "log₁₀ of rates in s⁻¹ over one saddle at one site, by harmonic transition-state theory. Each takes its method's energies, and r²SCAN+rVV10's quantum vibrations of the atoms that the zero-point terms cover, with those under 50 cm⁻¹ raised to that. The spread is that of the methods with dispersion. It isn't the whole error, since tunnelling, other paths, anharmonic motion and the other atoms' entropy are left out. None is given where a barrier is too low for the theory, or from a molecule that the method binds by under 3kT. They haven't been checked against measurements, and aren't rates of growth or etching.", "tables": [{"of": "From the path's start over the saddle. The molecule can desorb instead, so this doesn't rank gases by how readily they react. The products lie above this saddle, so the whole step can be far slower.", "rates": [{"celsius": 150, "log10_per_second": {"r²SCAN+rVV10": 1.7, "HSE06-D3(BJ)": null, "rev-vdW-DF2": -0.2, "RPBE": null}}, {"celsius": 250, "log10_per_second": {"r²SCAN+rVV10": 3.8, "HSE06-D3(BJ)": null, "rev-vdW-DF2": 2.3, "RPBE": null}}, {"celsius": 350, "log10_per_second": {"r²SCAN+rVV10": 5.2, "HSE06-D3(BJ)": null, "rev-vdW-DF2": 3.9, "RPBE": null}}]}, {"of": "Backwards from the path's end over the saddle. The molecule can desorb instead, so this doesn't rank gases by how readily they react.", "rates": [{"celsius": 150, "log10_per_second": {"r²SCAN+rVV10": 3.7, "HSE06-D3(BJ)": 6.7, "rev-vdW-DF2": 1.1, "RPBE": null}, "spread_in_decades": 5.6}, {"celsius": 250, "log10_per_second": {"r²SCAN+rVV10": 5.6, "HSE06-D3(BJ)": 8.0, "rev-vdW-DF2": 3.5, "RPBE": null}, "spread_in_decades": 4.5}, {"celsius": 350, "log10_per_second": {"r²SCAN+rVV10": 6.9, "HSE06-D3(BJ)": 8.9, "rev-vdW-DF2": 5.1, "RPBE": null}, "spread_in_decades": 3.8}]}]}, "notes": ["The bond Zn91–Cl73 is already made at the path's start, so the reagent is chemically bound there, and any barrier to that bond's forming is unknown.", "HSE06-D3(BJ)'s values are less sure, since the program warned of the path's start and the path's end (gap may close, lower energy magnetic state).", "rev-vdW-DF2's values are less sure, since the program warned of the surface before the step, the path's start, the saddle, the path's end and the surface after the step (lower energy magnetic state, changed order, unconfirmed state).", "RPBE's values are less sure, since the program warned of the surface before the step, the path's start, the saddle, the path's end and the surface after the step (lower energy magnetic state).", "In 4 of the slabs the program warned of a lower magnetic state than the order that is kept."], "states": {"about": "All of these are r²SCAN+rVV10's, unless a key names another method. An atom's number is its place in the cell, and a bonded neighbour is any atom within about 1.3 times the sum of the covalent radii, which at a saddle can be a mere contact. Energies count from the surface before the step, with any arriving gas far away. An imaginary wavenumber is from DFT's curvature along a direction that the optimiser's model gave, so its size is a lower limit. Stiff vibrations are the harmonic ones above 1300 cm⁻¹, of the atoms around the reacting bonds alone. Atoms' moments are Hirshfeld's. A slab's gap and edges are those of the whole thin slab at its k-points, surface states and underside included, so they aren't the material's own. Where a molecule has no bound empty level, its LUMO is a state of its box. The dipole is the whole cell's, and is positive where its positive end is on top.", "in_order": [{"state": "the surface before the step", "is": "a minimum", "lengths_Å": {"Cl73–Cu18": 2.28, "Cl73–Cu22": 2.28}, "bonded_neighbours_Å": {"Cu18": "Cl40 2.28, Cl46 2.28, Cl70 2.28, Cl73 2.28", "Cu22": "Cl46 2.28, Cl54 2.28, Cl81 2.28, Cl73 2.28", "Cl73": "Cu22 2.28, Cu18 2.28"}, "bader_charges_e": {"Cu18": 1.01, "Cu22": 1.01, "Cl73": -0.51}, "moments_muB": {"cell": 30.0, "Cu22": 0.58}, "gap_eV": {"r²SCAN+rVV10": 0.87, "HSE06-D3(BJ)": 2.54}, "band_edges_from_the_vacuum_eV": {"r²SCAN+rVV10": {"highest_filled": -7.12, "lowest_empty": -6.25}, "HSE06-D3(BJ)": {"highest_filled": -7.99, "lowest_empty": -5.45}}, "dipole_e_Å": 0.0}, {"state": "the arriving gas", "is": "a molecule of ZnC₄H₁₀", "lengths_Å": {"Zn91–C92": 1.93}, "bonded_neighbours_Å": {"Zn91": "C92 1.93, C99 1.93", "C92": "H94 1.10, H95 1.10, C93 1.53, Zn91 1.93"}, "bader_charges_e": {"Zn91": 0.78, "C92": -0.31}, "homo_lumo_gap_eV": {"r²SCAN+rVV10": 5.2, "HSE06-D3(BJ)": 5.56}}, {"state": "the path's start", "is": "a minimum", "energy_eV": -0.86, "lengths_Å": {"C92–Cu22": 4.83, "Zn91–Cl73": 2.44, "Zn91–C92": 2.05, "Cl73–Cu18": 2.41, "Cl73–Cu22": 2.39}, "bonded_neighbours_Å": {"Cu18": "Cl46 2.27, Cl70 2.27, Cl40 2.29, Cl73 2.41", "Cu22": "Cl81 2.27, Cl46 2.27, Cl54 2.28, Cl73 2.39", "Cl73": "Cu22 2.39, Cu18 2.41, Zn91 2.44", "Zn91": "C92 2.05, C99 2.11, Cl47 2.40, Cl73 2.44, Cl55 2.50", "C92": "H95 1.09, H94 1.09, C93 1.50, Zn91 2.05"}, "bader_charges_e": {"Cu18": 0.96, "Cu22": 0.97, "Cl73": -0.58, "Zn91": 0.99, "C92": -0.2, "sum over the atoms from the gas": 0.95}, "moments_muB": {"cell": 28.0, "Cu22": 0.52}, "gap_eV": {"r²SCAN+rVV10": 0.04, "HSE06-D3(BJ)": 0.23}, "dipole_e_Å": 1.05, "other_bonds_since_the_reactants": "Cl47–Zn91 and Cl55–Zn91 formed"}, {"state": "the saddle", "is": "a saddle", "energy_eV": 0.07, "lengths_Å": {"C92–Cu22": 2.4, "Zn91–Cl73": 2.42, "Zn91–C92": 2.14, "Cl73–Cu18": 2.4, "Cl73–Cu22": 2.25}, "angles_deg": {"Zn91–C92–Cu22": 68, "Cl73–Cu22–C92": 96, "C92–Zn91–Cl73": 99, "Cu18–Cl73–Zn91": 94, "Cu22–Cl73–Zn91": 66}, "imaginary_wavenumber_per_cm": 52, "bonded_neighbours_Å": {"Cu18": "Cl46 2.20, Cl70 2.28, Cl40 2.29, Cl73 2.40", "Cu22": "Cl55 2.23, Cl73 2.25, Cl81 2.26", "Cl73": "Cu22 2.25, Cu18 2.40, Zn91 2.42", "Zn91": "C99 2.00, C92 2.14, Cl73 2.42, Cl47 2.46", "C92": "H95 1.09, H94 1.10, C93 1.51, Zn91 2.14"}, "bader_charges_e": {"Cu18": 0.99, "Cu22": 0.75, "Cl73": -0.56, "Zn91": 0.92, "C92": -0.25}, "moments_muB": {"cell": 28.0, "Cu22": -0.13}, "gap_eV": {"r²SCAN+rVV10": 0.47, "HSE06-D3(BJ)": 1.66}, "dipole_e_Å": 1.03, "other_bonds_since_the_reactants": "Cu10–Cl54, Cu22–Cl55 and Cl47–Zn91 formed, and Cu22–Cl46 and Cu22–Cl54 parted"}, {"state": "the path's end", "is": "a minimum", "energy_eV": -0.79, "lengths_Å": {"C92–Cu22": 2.03, "Zn91–Cl73": 2.4, "Zn91–C92": 4.07, "Cl73–Cu18": 2.34, "Cl73–Cu22": 2.83}, "bonded_neighbours_Å": {"Cu18": "Cl46 2.23, Cl40 2.28, Cl73 2.34, Cl70 2.40", "Cu22": "C92 2.03, Cl55 2.14, Cl81 2.18, Cl54 2.40", "Cl73": "Cu18 2.34, Zn91 2.40", "Zn91": "C99 1.95, Cl47 2.35, Cl73 2.40, Cl70 2.51", "C92": "H95 1.09, H94 1.09, C93 1.48, Cu22 2.03"}, "bader_charges_e": {"Cu18": 0.96, "Cu22": 0.88, "Cl73": -0.61, "Zn91": 0.96, "C92": -0.09}, "moments_muB": {"cell": 28.0, "Cu22": 0.02}, "gap_eV": {"r²SCAN+rVV10": 0.36, "HSE06-D3(BJ)": 1.31}, "dipole_e_Å": 0.69, "other_bonds_since_the_reactants": "Cu6–Cl45, Cu6–Cl46, Cu22–Cl55, Cl47–Zn91 and Cl70–Zn91 formed, and Cu6–Cl47, Cu6–Cl55 and Cu22–Cl46 parted"}, {"state": "the surface after the step", "is": "a minimum", "lengths_Å": {"C92–Cu22": 2.03}, "bonded_neighbours_Å": {"Cu18": "Cl46 2.20, Cl70 2.25, Cl40 2.28, Cl47 2.32", "Cu22": "C92 2.03, Cl55 2.13, Cl81 2.17, Cl54 2.37", "C92": "H94 1.09, H95 1.09, C93 1.48, Cu22 2.03"}, "bader_charges_e": {"Cu18": 0.91, "Cu22": 0.86, "C92": -0.1}, "moments_muB": {"cell": 28.0, "Cu22": 0.01}, "gap_eV": {"r²SCAN+rVV10": 0.35, "HSE06-D3(BJ)": 1.07}, "band_edges_from_the_vacuum_eV": {"r²SCAN+rVV10": {"highest_filled": -5.96, "lowest_empty": -5.62}, "HSE06-D3(BJ)": {"highest_filled": -6.05, "lowest_empty": -4.99}}, "dipole_e_Å": 0.64, "other_bonds_since_the_reactants": "Cu6–Cl46, Cu18–Cl47 and Cu22–Cl55 formed, and Cu6–Cl47, Cu6–Cl55 and Cu22–Cl46 parted"}, {"state": "the leaving gas", "is": "a molecule of ZnC₂H₅Cl", "lengths_Å": {"Zn91–Cl73": 2.08}, "stiff_vibrations_per_cm": [1446, 3023, 3065], "bonded_neighbours_Å": {"Cl73": "Zn91 2.08", "Zn91": "C99 1.91, Cl73 2.08"}, "bader_charges_e": {"Cl73": -0.61, "Zn91": 0.89}, "homo_lumo_gap_eV": {"r²SCAN+rVV10": 6.1, "HSE06-D3(BJ)": 6.57}}]}, "structures": {"about": "Positions in Å of the reacting groups and the atoms that hold them, with the vacuum along +z. The minima and saddles are r²SCAN+rVV10's. The slab is periodic in its plane, so two bonded atoms may be printed a cell apart.", "the path's start": "Cu18 7.88 10.66 13.05; Cu22 5.74 8.02 13.06; Cl40 9.65 11.32 11.75; Cl46 7.43 8.83 11.78; Cl47 9.82 8.89 14.60; Cl54 5.40 6.20 11.73; Cl55 7.77 6.47 14.48; Cl70 8.34 12.38 14.47; Cl73 6.33 9.71 14.63; Cl81 4.16 7.23 14.49; Zn91 7.92 8.46 16.00; C92 7.33 7.26 17.56; C93 8.41 6.26 17.86; H94 6.43 6.84 17.11; H95 7.09 7.92 18.39; H96 9.35 6.72 18.16; H97 8.61 5.60 17.01; H98 8.09 5.62 18.69; C99 8.43 10.00 17.35; C100 9.59 9.66 18.22; H101 7.48 10.19 17.86; H102 8.63 10.72 16.56; H103 10.46 9.35 17.65; H104 9.35 8.89 18.96; H105 9.89 10.56 18.79", "the saddle": "Cu18 7.85 10.69 13.03; Cu22 6.27 7.78 14.96; Cl40 9.63 11.35 11.74; Cl46 7.56 8.81 11.90; Cl47 9.84 8.86 14.56; Cl54 5.45 6.10 11.79; Cl55 7.84 6.29 14.46; Cl70 8.37 12.41 14.42; Cl73 6.31 10.02 14.75; Cl81 4.11 7.19 14.62; Zn91 8.04 9.14 16.21; C92 6.84 7.72 17.29; C93 7.84 6.83 17.98; H94 6.02 7.14 16.85; H95 6.41 8.49 17.93; H96 8.63 7.40 18.48; H97 8.32 6.13 17.29; H98 7.34 6.23 18.74; C99 8.97 10.23 17.61; C100 10.41 9.87 17.85; H101 8.34 10.11 18.49; H102 8.84 11.23 17.20; H103 11.02 10.01 16.95; H104 10.54 8.84 18.19; H105 10.83 10.52 18.63", "the path's end": "Cu18 7.86 10.52 12.88; Cu22 5.92 6.91 14.63; Cl40 9.61 11.33 11.66; Cl46 7.47 8.79 11.53; Cl47 9.90 8.98 14.51; Cl54 5.41 6.35 12.35; Cl55 7.95 6.25 14.45; Cl70 8.35 12.31 14.41; Cl73 6.47 9.69 14.56; Cl81 3.77 7.20 14.88; Zn91 8.43 10.24 15.84; C92 6.09 7.02 16.65; C93 7.43 7.04 17.28; H94 5.50 6.12 16.83; H95 5.52 7.93 16.76; H96 8.07 7.84 16.92; H97 7.96 6.09 17.21; H98 7.25 7.25 18.35; C99 8.73 10.50 17.74; C100 10.05 9.88 18.21; H101 7.88 10.10 18.30; H102 8.73 11.58 17.91; H103 10.90 10.28 17.66; H104 10.06 8.79 18.07; H105 10.23 10.07 19.27"}, "notes_on_the_results": {"doubts": ["One of the potential's lowest adsorbed complexes reacted as DFT relaxed it, by this step or another, so there may be a way with no barrier.", "The total spin changes between the reactants apart and the path's start. The crossing between the spin states wasn't calculated, and may lie higher or slow the step.", "In the path's start the gap has closed, or nearly, so electrons have probably moved in a way that this functional and cell describe poorly.", "This path leaves the surface 0.95 eV above its lowest form, so its reaction energy, and any rise to its products, overstate what the exchange has to cost."]}, "run_times": ["search for a molecule's low forms with the learned potential OrbMol-v2, 2 runs (9 to 15 atoms): 14 to 43 s each on 8 vCPUs (AMD EPYC).", "search for the step's paths with the learned potential PET-MAD and D3(BJ) (105 atoms): 12,114 s on 16 vCPUs (AMD EPYC).", "r²SCAN+rVV10 relaxation, with the learned potential PET-MAD choosing the steps, 12 runs (90 to 105 atoms): 189 to 644 s each on 16 vCPUs (AMD EPYC, Intel Xeon).", "r²SCAN+rVV10 single point, with a search for lower electronic states, 15 runs (90 to 105 atoms): 126 to 448 s each on 16 vCPUs (AMD EPYC, Intel Xeon).", "r²SCAN+rVV10 relaxation of a molecule in the DFT code, with the learned potential PET-MAD choosing the steps, 3 runs (9 to 15 atoms): 23 to 32 s each on 8 vCPUs (AMD EPYC, Intel Xeon).", "r²SCAN+rVV10 single point of a molecule in the DFT code, with a search for lower electronic states, 5 runs (9 to 15 atoms): 29 to 53 s each on 8 vCPUs (AMD EPYC, Intel Xeon).", "r²SCAN+rVV10 search for saddles and their ends in the DFT code, with the learned potential PET-MAD choosing the steps (105 atoms): 4,217 s on 16 vCPUs (AMD EPYC).", "rev-vdW-DF2 single point of a molecule in the DFT code, with a search for lower electronic states, 4 runs (9 to 15 atoms): 21 to 42 s each on 8 vCPUs (AMD EPYC, Intel Xeon).", "RPBE single point of a molecule in the DFT code, with a search for lower electronic states, 4 runs (9 to 15 atoms): 12 to 23 s each on 8 vCPUs (AMD EPYC, Intel Xeon).", "HSE06-D3(BJ) single point of a molecule in the DFT code, with a search for lower electronic states, 2 runs (9 to 15 atoms): 32 to 34 s each on 8 vCPUs (AMD EPYC, Intel Xeon).", "rev-vdW-DF2 single point, with a search for lower electronic states, 3 runs (90 to 96 atoms): 92 to 280 s each on 16 vCPUs (AMD EPYC, Intel Xeon).", "RPBE single point, with a search for lower electronic states, 3 runs (90 to 96 atoms): 45 to 162 s each on 16 vCPUs (AMD EPYC).", "HSE06-D3(BJ) single point, with a search for lower electronic states, 3 runs (90 to 96 atoms): 16 to 39 s each on one H200.", "rev-vdW-DF2 single points on 4 structures in the DFT code, with a search for lower electronic states (105 atoms): 907 s on 16 vCPUs (AMD EPYC).", "RPBE single points on 4 structures in the DFT code, with a search for lower electronic states (105 atoms): 349 s on 16 vCPUs (AMD EPYC).", "HSE06-D3(BJ) single points on 4 structures in the DFT code, with a search for lower electronic states (105 atoms): 130 s on one H100.", "r²SCAN+rVV10 force constants by finite differences in the DFT code, 5 runs (90 to 105 atoms): 629 to 2,856 s each on 16 vCPUs (AMD EPYC, Intel Xeon).", "r²SCAN+rVV10 force constants by finite differences in the DFT code, 2 runs (9 to 15 atoms): 89 to 380 s each on 8 vCPUs (AMD EPYC, Intel Xeon).", "search for bound states with the learned potential PET-MAD and D3(BJ) (105 atoms): 151 s on 16 vCPUs (Intel Xeon).", "search for low forms with the learned potential PET-MAD and D3(BJ) (96 atoms): 1,608 s on 16 vCPUs (AMD EPYC).", "anneals by molecular dynamics, and relaxations with a learned potential, and not DFT (96 atoms): 114 s on one shared H100.", "r²SCAN+rVV10 relaxation of a molecule in the DFT code, with the learned potential OrbMol-v2 choosing the steps, 2 runs (9 to 15 atoms): 18 to 21 s each on 16 vCPUs (AMD EPYC).", "HSE06-D3(BJ) single point of a molecule in the DFT code, with a search for lower electronic states, 2 runs (9 to 15 atoms): 13 to 14 s each on one H200.", "ωB97M-V single point of a molecule in the DFT code, with a search for lower electronic states, 2 runs (9 to 15 atoms): 20 to 21 s each on one H200."]}